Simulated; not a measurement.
{"formula": "Lu2MgCrO6", "space_group": "P-1", "property": "band gap", "method": {"name": "HSE06, without phonons or spin–orbit coupling", "program": "dft", "known_error": "In our tests on 44 magnetic insulators of 3d metals, HSE06 missed the measured gap, mostly an edge of absorption, by 0.7 eV on average, and was usually too wide."}, "notes": ["Whether the gap is direct is judged in the zone of the magnetic cell, which is twice as large as the crystal's primitive cell and folds its bands.", "Excitations within a partly filled d shell can absorb light far below this gap.", "The remaining notes are on the crystal's structure and ground state.", "r²SCAN+U can choose the wrong magnetic order, or give one to a crystal that really has none.", "With a U, an order of the d orbitals can distort a crystal far more than it really does."], "caution": "The crystal's structure or ground state is in some doubt; see the notes after the results.", "structure": {"cell": {"a": 5.295, "b": 5.295, "c": 5.344, "alpha": 91.21, "beta": 119.16, "gamma": 118.74}, "sites": [["Lu", "2i", 0.4981, 0.7163, 0.2482], ["Mg", "1a", 0, 0, 0], ["Cr", "1g", 0, 0.5, 0.5], ["O", "2i", 0.1349, 0.3251, 0.8171], ["O", "2i", 0.1424, 0.3271, 0.3287], ["O", "2i", 0.4672, 0.856, 0.7373]], "relaxed_in": "r²SCAN+U (U = 1 eV on Cr)", "starting_structure": "a calculated one from the Alexandria database"}, "values": {"band_gap_eV": 2.61, "gap_type": "indirect", "least_direct_gap_eV": 2.71, "sizes_of_the_largest_moments_within_atomic_spheres_μB": {"Cr": 1.68}}, "ground_state": {"method": "r²SCAN+U", "program": "dft", "energy_above_hull_meV_per_atom": 89, "band_gap_eV": 0.92, "magnetic_order": "antiferromagnetic", "kind_of_order_is_decided_in_this_method": false}, "notes_on_the_results": {"notes": ["The remaining notes are on the crystal's structure and ground state.", "The crystal's relaxation began in space group C2/m with 10 atoms in the primitive cell, and didn't keep that symmetry.", "The magnetic order is undecided, since the lowest states are too close to rank with confidence.", "The gap depends on the order: in r²SCAN+U and on the same k-points, another state, with a net moment of 2.0 μB per formula unit, has a gap that is 0.34 eV narrower."]}, "run_times": {"this_property": ["HSE06 single point with band energies (20 atoms, 32 k-points, bands at 3 k-points, spin-polarised): 81 s on 16 vCPUs (Intel Xeon)."]}}